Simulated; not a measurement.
{"material": "P-62m Pt₂Ge(11-21) on P6₃/mmc V₂AlC(0001)", "family": "joints between two conductors", "design": {"substrate": "V2AlC", "film": "Pt2Ge", "fit": 1}, "method": "One abrupt interface between two stoichiometric slabs in vacuum, at 0 K, with the film strained to the substrate. Indices are on the axes of each space group's standard setting. Each crystal was relaxed beforehand in r²SCAN+rVV10 in VASP. The learned potential PET-MAD ranked its faces and endings, and with D3 chose the arrangement, and but for magnetic metals and some other magnets set the film's thinning and inner displacements and each slab's far face, which DFT holds as they are. r²SCAN+rVV10 in our DFT code (PAW, 480 eV, dipole correction) relaxed up to 6 Å on each side of the interface, and the same atoms of each slab alone, for up to three pairs of endings. The values are those of the pair with the highest work of separation less the cost of its two cuts, which is the potential's less what the bare slabs gain in DFT.", "check_against_measurements": {"summary": "The works were compared with published values for 30 pairs. The 6 pairs of solid elements, whose values rest on estimated surface energies, were 0.27 J/m² off (root mean square), but the 24 of a metal on a carbide, nitride or boride, mostly measured as liquid drops and then raised by 28% (the median by which the solid metals' calculated surface energies exceed their liquids' measured surface tensions), were 1.3 J/m² too high on average, and their differences hardly beat predicting none (1.15 against 1.26 J/m²). The work functions of 41 faces, nearly all of elements, were 0.31 eV off, and 0.11 eV too low on average. Works between other compounds, and the distance, are unchecked. About a fifth of the library was added after this comparison: most of its magnets, ordered alloys and semimetals, every crystal of over 24 atoms, and those with Pr, Nd or a noble gas.", "properties": {"work of separation": {"bar": "missed, with an error in a change of 1.18 J/m², against a bar of 0.45 and 1.44 for predicting no change", "least_change_taken_as_resolved": "1.45 J/m²"}, "contact potential": {"bar": "missed, with an error in a change of 0.41 eV, against a bar of 0.30 and 0.82 for predicting no change", "least_change_taken_as_resolved": "0.45 eV"}}}, "warnings": ["Nothing tests how far the two crystals would react in time, or whether this interface could be grown. Other faces, endings or oxygen contents can give very different values."], "caution": "Some of these results are doubtful; see the notes after them.", "substrate": {"formula": "V2AlC", "space_group": "P6_3/mmc", "lattice_lengths_A": [2.88, 2.88, 13.097], "face": "(0001)", "cells_in_the_ending": 1, "outer_planes_before_relaxing": "V, C at 1.1 Å, V at 2.3 Å", "on_the_relaxed_bare_face": "each element's outermost atom lies at a depth of 0.0 Å for V, 1.0 Å for C and 4.4 Å for Al", "bare_work_function_eV": 4.91}, "film": {"formula": "Pt2Ge", "space_group": "P-62m", "lattice_lengths_A": [6.712, 6.712, 3.548], "face": "(11-21)", "cells_in_the_ending": 1, "outer_planes_before_relaxing": "Pt₂Ge₂, Pt₃ at 0.7 Å, PtGe at 1.1 Å, Pt₂Ge₂ at 2.6 Å", "on_the_relaxed_bare_face": "each element's outermost atom lies at a depth of 0.0 Å for Ge and 0.0 Å for Pt", "note": "The lattice lengths are the unstrained crystal's, and the bare levels the strained film's.", "bare_work_function_eV": 5.25}, "fit": "1 cell of Pt₂Ge(11-21) on 8 of V₂AlC(0001), with [1-213] along [5-4-10], in 57.5 Å² and 109 atoms; the film is strained by +2.1% and −0.9% in the plane and −0.4% along its normal", "values": {"work_of_separation_J_per_m2": 4.96, "shortest_distance_across_A": 2.53, "contact_potential_eV": 0.35}, "standard_errors": {}, "definitions": {"work_of_separation_J_per_m2": "The energy to part the interface into two relaxed slabs, with the film still strained.", "shortest_distance_across_A": "The shortest distance between an atom of the substrate and one of the film.", "contact_potential_eV": "The film's work function less the substrate's, on the bare faces that join."}, "search": ["the learned potential PET-MAD, with D3's dispersion, relaxed 32 placings of 2 pairs of endings, and has a work of separation of 5.24 J/m² for this one", "V₂AlC ends, before relaxing and in one cell of its face, in V, C at 1.1 Å, V at 2.3 Å", "Pt₂Ge ends, before relaxing and in one cell of its face, in Pt₂Ge₂, Pt₃ at 0.7 Å, PtGe at 1.1 Å, Pt₂Ge₂ at 2.6 Å"], "other_endings": ["in the same DFT with V₂AlC ending in Al, V at 2.1 Å, which ranks 1.07 J/m² behind: contact potential +1.01 eV and work of separation 3.92 J/m², with a bare work function of 4.25 eV for V₂AlC and Pt–Al nearest across (its joined cell's furthest atom, of Pt, moved 1.95 Å; less sure, for a rearranged joined cell, a rearranged bare slab and the start of a reaction or of mixing)"], "bonding": "shortest distance across 2.53 Å (Ge–V, the film's atom first); contacts within 1.17 times their covalent radii and 0.7 Å of both atoms' shortest: Ge–V 12.2 per nm² at 2.53–3.14 Å, Pt–V 31.3 per nm² at 2.56–3.00 Å", "structure": {"cell_A": [[-1.44, 7.482, 0.0], [-7.199, -2.494, 0.0], [0.0, 0.0, 38.4]], "symbols": "Al V C V Al V C V Al V C V Al V C V Al V C V Al V C V Al V C V Al V C V Al V C V Al V C V Al V C V Al V C V Al V C V Al V C V Al V C V Al V C V Ge Pt Pt Pt Pt Pt Pt Ge Ge Ge Pt Pt Pt Pt Pt Pt Ge Ge Ge Pt Pt Pt Pt Pt Pt Ge Ge Ge Pt Pt Pt Pt Pt Pt Ge Ge Ge Pt Pt Pt Pt Pt Pt Ge Ge", "substrate_atoms": 64, "positions_from_the_learned_potential_A": [[-5.76, 1.67, 7.43], [-4.32, 0.83, 9.64], [-5.76, 0.0, 10.76], [-5.76, 1.67, 11.89], [-4.32, 0.83, 14.04], [-5.76, 1.66, 16.19], [-5.78, -0.02, 17.32], [-4.34, 0.8, 18.36], [-7.2, 4.16, 7.43], [-5.76, 3.33, 9.64], [-7.2, 2.5, 10.76], [-7.2, 4.16, 11.89], [-5.76, 3.33, 14.04], [-7.18, 4.17, 16.22], [-7.19, 2.5, 17.3], [-5.73, 3.3, 18.46], [-2.88, 1.67, 7.43], [-1.44, 0.83, 9.64], [-2.88, 0.0, 10.76], [-2.88, 1.67, 11.89], [-1.44, 0.83, 14.04], [-2.88, 1.66, 16.19], [-2.88, -0.02, 17.29], [-1.48, 0.81, 18.4], [-4.32, 4.16, 7.43], [-2.88, 3.33, 9.64], [-4.32, 2.5, 10.76], [-4.32, 4.16, 11.89], [-2.88, 3.33, 14.04], [-4.33, 4.16, 16.21], [-4.31, 2.49, 17.31], [-2.84, 3.3, 18.44], [-4.32, -0.83, 7.43], [-4.32, 5.82, 9.64], [-5.76, 4.99, 10.76], [-4.32, -0.83, 11.89], [-4.32, 5.82, 14.04], [-4.33, -0.86, 16.21], [-5.75, 4.98, 17.37], [-4.29, 5.81, 18.45], [-7.2, -0.83, 7.43], [-5.76, -1.66, 9.64], [-7.2, -2.49, 10.76], [-7.2, -0.83, 11.89], [-5.76, -1.66, 14.04], [-7.19, -0.84, 16.21], [-7.19, -2.47, 17.33], [-5.73, -1.67, 18.51], [-1.44, 4.16, 7.43], [-7.2, 0.83, 9.64], [-1.44, 2.5, 10.76], [-1.44, 4.16, 11.89], [-7.2, 0.83, 14.04], [-1.44, 4.16, 16.19], [-1.44, 2.49, 17.29], [-7.21, 0.87, 18.4], [-2.88, 6.65, 7.43], [-1.44, 5.82, 9.64], [-2.88, 4.99, 10.76], [-2.88, 6.65, 11.89], [-1.44, 5.82, 14.04], [-2.87, 6.65, 16.19], [-2.87, 4.98, 17.31], [-1.42, 5.84, 18.37], [-0.37, 1.88, 30.97], [-2.52, 3.12, 30.71], [-5.08, -0.36, 30.45], [-8.0, 4.58, 30.45], [-5.06, 4.57, 30.44], [-2.29, 0.38, 30.03], [-7.24, 1.79, 30.03], [-2.68, 5.53, 30.41], [-4.68, 2.04, 30.4], [-6.4, 5.36, 28.59], [-7.22, -0.81, 28.43], [-3.73, 5.69, 28.15], [-5.35, 2.87, 28.15], [-2.5, 3.1, 28.0], [-8.23, 3.88, 27.67], [-4.58, 0.2, 27.68], [-7.2, 1.44, 27.48], [-1.95, 0.52, 27.48], [-4.08, 4.02, 26.23], [-6.35, 5.33, 26.05], [-1.55, 4.43, 25.69], [-3.17, 1.62, 25.68], [-7.44, -0.69, 25.63], [-5.94, 2.57, 25.3], [-3.75, 6.36, 25.3], [-5.01, 0.12, 25.14], [-8.37, 4.29, 25.13], [-1.76, 2.68, 23.79], [-4.0, 3.98, 23.55], [-6.46, 0.44, 23.18], [-0.78, 0.38, 23.17], [-6.5, 5.32, 23.28], [-3.59, 1.22, 22.89], [-1.39, 4.98, 22.9], [-4.11, 6.29, 22.74], [-6.02, 2.84, 22.72], [-6.2, -1.41, 21.32], [-0.94, 2.16, 20.53], [-3.97, -0.71, 20.6], [-7.12, 3.79, 20.6], [-4.31, 4.18, 20.57], [-2.66, 6.83, 20.56], [-5.83, 1.34, 20.56], [-1.76, 4.49, 20.53], [-3.38, 1.81, 20.52]], "relaxed_positions_A": [[-5.76, 1.67, 7.43], [-4.32, 0.83, 9.64], [-5.76, 0.0, 10.76], [-5.76, 1.67, 11.89], [-4.32, 0.83, 14.04], [-5.77, 1.67, 16.2], [-5.8, -0.01, 17.32], [-4.35, 0.81, 18.36], [-7.2, 4.16, 7.43], [-5.76, 3.33, 9.64], [-7.2, 2.5, 10.76], [-7.2, 4.16, 11.89], [-5.76, 3.33, 14.04], [-7.19, 4.17, 16.23], [-7.2, 2.49, 17.32], [-5.74, 3.3, 18.45], [-2.88, 1.67, 7.43], [-1.44, 0.83, 9.64], [-2.88, 0.0, 10.76], [-2.88, 1.67, 11.89], [-1.44, 0.83, 14.04], [-2.89, 1.66, 16.19], [-2.88, 0.0, 17.3], [-1.46, 0.84, 18.39], [-4.32, 4.16, 7.43], [-2.88, 3.33, 9.64], [-4.32, 2.5, 10.76], [-4.32, 4.16, 11.89], [-2.88, 3.33, 14.04], [-4.33, 4.16, 16.22], [-4.31, 2.49, 17.31], [-2.86, 3.31, 18.42], [-4.32, -0.83, 7.43], [-4.32, 5.82, 9.64], [-5.76, 4.99, 10.76], [-4.32, -0.83, 11.89], [-4.32, 5.82, 14.04], [-4.33, -0.85, 16.23], [-5.76, 4.99, 17.38], [-4.29, 5.83, 18.44], [-7.2, -0.83, 7.43], [-5.76, -1.66, 9.64], [-7.2, -2.49, 10.76], [-7.2, -0.83, 11.89], [-5.76, -1.66, 14.04], [-7.2, -0.84, 16.2], [-7.2, -2.46, 17.32], [-5.76, -1.66, 18.48], [-1.44, 4.16, 7.43], [-7.2, 0.83, 9.64], [-1.44, 2.5, 10.76], [-1.44, 4.16, 11.89], [-7.2, 0.83, 14.04], [-1.45, 4.17, 16.19], [-1.45, 2.49, 17.27], [-7.23, 0.84, 18.39], [-2.88, 6.65, 7.43], [-1.44, 5.82, 9.64], [-2.88, 4.99, 10.76], [-2.88, 6.65, 11.89], [-1.44, 5.82, 14.04], [-2.88, 6.65, 16.19], [-2.87, 4.98, 17.31], [-1.43, 5.86, 18.36], [-0.25, 1.81, 30.94], [-2.41, 3.06, 30.69], [-4.96, -0.43, 30.43], [-7.88, 4.51, 30.43], [-4.94, 4.5, 30.42], [-2.17, 0.32, 30.01], [-7.12, 1.73, 30.01], [-2.56, 5.47, 30.38], [-4.57, 1.97, 30.37], [-6.28, 5.29, 28.56], [-7.1, -0.88, 28.4], [-3.61, 5.62, 28.13], [-5.23, 2.81, 28.13], [-2.38, 3.04, 27.97], [-8.11, 3.82, 27.65], [-4.47, 0.13, 27.65], [-7.08, 1.37, 27.46], [-1.84, 0.46, 27.46], [-3.97, 3.96, 26.2], [-6.23, 5.27, 26.03], [-1.44, 4.37, 25.66], [-3.05, 1.56, 25.66], [-7.32, -0.75, 25.6], [-5.82, 2.5, 25.28], [-3.63, 6.29, 25.28], [-4.91, 0.07, 25.15], [-8.27, 4.23, 25.13], [-1.69, 2.65, 23.76], [-3.99, 3.98, 23.49], [-6.36, 0.49, 23.21], [-0.74, 0.31, 23.18], [-6.44, 5.37, 23.21], [-3.53, 1.24, 22.87], [-1.38, 4.95, 22.88], [-4.11, 6.31, 22.74], [-6.06, 2.9, 22.74], [-6.29, -1.35, 21.31], [-1.1, 2.19, 20.58], [-4.02, -0.69, 20.58], [-7.12, 3.86, 20.59], [-4.32, 4.26, 20.55], [-2.69, 6.86, 20.54], [-5.94, 1.32, 20.54], [-1.76, 4.54, 20.5], [-3.54, 1.88, 20.5]], "largest_force_eV_per_A": 0.058}, "notes_on_the_results": {"warnings": ["Alone, the slab of Pt₂Ge has rearranged, moving an atom of Pt by 1.5 Å. Its bare levels are that slab's, and the work is measured against it."]}, "run_times": ["structure search with the learned potential PET-MAD and D3 (109 atoms): 248 s on 16 vCPUs (AMD EPYC).", "r²SCAN+rVV10 relaxation of a slab in our DFT code, 5 runs (45 to 109 atoms): 49 to 455 s each on 16 vCPUs (Intel Xeon).", "r²SCAN+rVV10 single point of a slab in our DFT code, 5 runs (45 to 109 atoms): 20 to 180 s each on 16 vCPUs (AMD EPYC, Intel Xeon)."]}